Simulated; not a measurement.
{"film": "amorphous In–Zn oxide (In:Zn = 1:2)", "defect": "two H in an oxygen vacancy", "method": "Plane-wave PAW DFT in VASP 6.6.1, with the potentials In_d, Ga_d_GW, Zn, O and H, at 450 eV, in a periodic amorphous cell of about 72 metal atoms, made self-consistent at the one k-point (¼, ¼, ¼). Each run begins with a rough one in PBEsol, which in a charged cell gives a BRMIX warning, as it starts from neutral atoms. Every run is a single point at a structure that r²SCAN relaxed in our DFT code, in a cell that a learned potential had quenched. A defect's structure is a minimum from a search about one site. It needn't be the lowest there, nor its charge the stable one. The cell has one defect for about 100 O, and a uniform background cancels any charge. Its O are matched to the perfect film's by the least movement, which also names any vacant site, and a distance from the defect is from the nearest of that site and its H. r²SCAN and LAK are meta-GGAs, and HSE06 is a screened hybrid. A shift is a core electron's binding energy, as XPS sees it, less its element's mean in the perfect cell. An initial-state shift has no hole, and is that of the depth of r²SCAN's 1s level, for the metals too. A shift with the hole comes from the cost in total energy of taking an electron from one atom's O 1s, In 3d, Ga 2p or Zn 2p shell and out of the cell, while the valence electrons relax, without spin, and the atoms and the other core electrons are held. That cost less the 1s level's depth is set against its mean over eight O, or two atoms of that metal, drawn at random from the perfect cell, and the difference is added to the initial-state shift. A defect's cell is aligned with the perfect one on the levels of the half of the atoms that lie furthest from the defect. The atoms described are any hydroxyl's O, the nearest metal to any H on metal and, where electrons are trapped, the nearby metal or pair of metals whose spheres gain most s electrons in r²SCAN. Beside an H, those must also match the metals that hold the electrons in our DFT code. If that leaves no O or no metal, the most changed one is added, which is that within 4 Å whose 1s level the defect moves most, up or down. In, Ga and Zn count as bonded to O within 2.65, 2.35 and 2.5 Å, and to H within 2.45, 2.2 and 2.25, and H to O within 1.3.", "film's_making": "The film is modelled by 7 cubic, periodic and stoichiometric cells of 156 atoms, with no surface and no hydrogen of their own. A learned potential cooled each from a melt, at 10 K/ps from 1,900 to 700 K, at no pressure. 1 more of this film's cells was dropped for beginning to crystallise. r²SCAN relaxed the cells to zero pressure, though a cube keeps a shear stress of about 1 GPa, and aged them: it put a vacancy (neutral, and +2) or a proton at each O, or a hydride beside each metal atom, relaxed, undid that and relaxed again, and kept any form that was over 0.04 eV lower with no O–O or metal–metal bond. A wider search can still find lower ones. A sputtered or ALD film isn't made so, and its structure may differ.", "known_errors": "An initial-state shift can have the wrong sign beside a defect: in our first 450 or so defects, r²SCAN's hole added 0.4 to 1.0 eV at a hydroxyl, and took 0.3 to 1.0 eV from a metal with trapped electrons, 0.2 ± 0.1 from a hydride's metal and 0.1 ± 0.2 from an O beside a vacancy. Beside a charged defect that was alone, with no free carriers, the shifts would be roughly 0.2 eV higher for each positive charge and lower for each negative one, which can be 100% of them, and that isn't added. The few drawn atoms leave the zero of the shifts with a hole unsure by about 0.04 eV, or 8% of a shift of 0.5 eV. In five defects' cells, a cutoff of 600 eV or four k-points moved r²SCAN's shifts by at most 0.01 eV, or 2% of their mean size. Between gases, such shifts were within about 5% of those of PySCF with all electrons, though each metal had only two or three gases. No larger cell was tried, and no second code has repeated a film.", "lab_check": "Against hydroxyls' measured O 1s shifts in eight crystalline hydroxides and oxyhydroxides, r²SCAN's were 14% (0.16 eV) off on average, mostly too small, which passes our bar of 25%. LAK's and HSE06's were 12% off. In amorphous InGaZnO₄, ZnGa₂O₄ and ZnAl₂O₄, seven separations of O 1s from a metal's line, less the same in that metal's own oxide, were 92% (0.23 eV) off in r²SCAN, which misses that bar, though the sources themselves scatter by 0.1 to 0.3 eV. The shifts of metal–metal bonds in GaSe and InSe had the right sign and were 33% too small, but are too few for a test. No shift at a vacancy or a hydride was checked.", "series": "XPS shifts: pairs of H in oxygen vacancies in amorphous In–Zn oxide (In:Zn = 1:2)", "cell": {"name": "cell 1, site 154", "atoms_with_no_defect": "In24 Zn48 O84", "side_Å": 12.46, "film's_density_g/cm³": 6.17}, "charge": "+2", "hydrogen_is": "one H on metal and a hydroxyl", "metals_about_the_vacant_site_in_the_perfect_film": "In2Zn2", "atoms_within_4_Å_of_the_defect_or_described_below,_by_their_numbers_in_this_cell,_xyz_in_Å": "the vacant site: -0.16 -0.17 0.13; H 155: 0.00 0.00 0.00; H 156: -1.78 3.39 -1.81; O 125: -1.23 2.86 -1.18; O 112: -2.96 4.43 -2.45; Zn 66: 1.29 -1.26 -0.40; In 14: -1.16 0.75 -1.29; In 4: 1.21 1.16 1.43; Zn 47: -2.48 3.63 -4.21; In 12: -3.40 4.85 -0.51; O 114: 0.71 -2.41 1.00; In 1: 0.10 4.11 0.01; O 85: 2.68 -0.25 0.52; O 92: -2.78 0.77 0.03; O 99: 0.29 0.78 -2.81; O 86: 0.05 5.69 -1.58; O 139: 1.55 2.45 -0.48; Zn 38: -1.17 -2.82 0.99; O 122: -1.83 4.78 0.86; O 95: 0.46 0.08 3.10; O 84: -0.26 2.69 1.61; Zn 24: -2.35 2.42 1.14; O 72: 1.48 -1.68 -2.25; O 138: -2.18 1.77 -4.52; O 77: -4.16 3.02 0.44; O 115: -2.01 -0.73 -2.59; O 111: -1.51 5.31 -4.63; Zn 39: -0.22 1.78 -4.41; O 152: 0.87 3.36 -4.01; Zn 31: -3.10 6.01 -3.62; Zn 33: -0.12 -1.07 -3.34; O 113: -2.86 -2.45 0.22; Zn 45: -3.54 -0.76 1.01; Zn 65: -1.77 -0.18 3.36; In 17: 0.42 5.49 -3.80; O 126: -1.39 -2.15 2.91; In 22: -4.74 1.44 -0.89; In 15: 0.75 -2.13 3.12; Zn 48: 1.75 2.12 -2.48; Zn 54: -2.72 -2.36 -1.76; Zn 57: -1.23 -5.30 -1.12; O 106: -3.22 -5.48 -0.97; Zn 49: -3.28 0.27 -3.74", "atoms": [{"line": "O 1s of atom 125", "is": "a hydroxyl's O", "neighbours_(and_how_many_O_each_metal_has)": "In at 2.11 Å (4 O), In at 2.18 Å (6 O); H at 0.992 Å", "from_the_defect_Å": 0.99, "in_the_perfect_film": "Zn at 1.99 Å (4 O), In at 2.09 Å (5 O), In at 2.18 Å (6 O)", "moved_from_there_Å": 0.37, "initial-state_shift_in_r²SCAN_eV": 0.38, "of_which_the_change_from_the_perfect_film_eV": 0.73, "shift_with_the_hole_eV": {"r²SCAN": 1.11, "LAK": 1.26, "HSE06": 1.13}}, {"line": "Zn 2p of atom 66", "is": "the nearest metal to an H on metal", "neighbours": "O at 1.90, 1.91 and 1.95 Å; H at 1.85 Å; nearest metal In at 3.04 Å", "from_the_defect_Å": 1.85, "in_the_perfect_film": "O at 1.91, 1.94, 1.96 and 2.02 Å; nearest metal Zn at 2.80 Å", "moved_from_there_Å": 0.1, "initial-state_shift_in_r²SCAN_eV": 0.61, "of_which_the_change_from_the_perfect_film_eV": 0.65, "shift_with_the_hole_eV": {"r²SCAN": 0.4, "LAK": 0.35, "HSE06": 0.4}}], "other_atoms_within_4_Å": {"columns": "the atom (and its neighbours), its distance from the defect in Å, its initial-state shift in r²SCAN, and the change in that from the perfect film, in eV", "rows": ["O 112 (InZn2, was InZn3) 1.70 -0.46 -0.07", "In 14 (4 O and 1 H, was 5 O) 1.89 0.38 0.68", "In 4 (5 O and 1 H, was 6 O) 2.21 0.39 0.52", "Zn 47 (4 O) 2.51 0.10 0.28", "In 12 (5 O) 2.54 -0.33 0.02", "O 114 (InZn3) 2.55 0.09 0.27", "In 1 (6 O) 2.71 0.19 0.07", "O 85 (InZn3) 2.74 0.31 0.24", "O 92 (In2Zn2) 2.78 0.18 0.24", "O 99 (InZn3) 2.93 -0.05 0.23", "O 86 (In2Zn2) 2.94 0.17 0.01", "O 139 (In3Zn) 2.94 0.15 0.23", "Zn 38 (4 O) 2.96 0.05 -0.12", "O 122 (In2Zn2) 3.01 -0.19 0.04", "O 95 (In2Zn2) 3.05 0.28 0.20", "O 84 (In3Zn) 3.14 0.14 0.20", "Zn 24 (5 O) 3.16 0.06 0.06", "O 72 (InZn3) 3.18 0.62 0.08", "O 138 (Zn4) 3.18 0.62 0.23", "O 77 (In3Zn) 3.30 0.21 0.22", "O 115 (InZn3) 3.33 0.27 0.17", "O 111 (In2Zn2) 3.41 -0.40 -0.10", "Zn 39 (4 O) 3.44 -0.07 -0.03", "O 152 (InZn3) 3.44 -0.14 0.02", "Zn 31 (4 O) 3.45 0.26 0.52", "Zn 33 (4 O) 3.50 0.27 0.13", "O 113 (Zn4) 3.53 0.44 0.06", "Zn 45 (4 O) 3.54 -0.11 -0.08", "Zn 65 (5 O) 3.61 0.03 0.06", "In 17 (6 O) 3.63 -0.30 0.03", "O 126 (In2Zn2) 3.63 0.19 0.04", "In 22 (5 O, was 6 O) 3.66 0.38 0.22", "In 15 (6 O) 3.69 -0.07 -0.02", "Zn 48 (5 O) 3.71 0.02 0.13", "Zn 54 (4 O) 3.86 0.06 0.02", "Zn 57 (4 O) 3.87 -0.12 0.11", "O 106 (InZn3) 3.96 -0.02 0.25", "Zn 49 (4 O) 3.97 -0.05 0.01"]}, "initial-state_shifts_in_r²SCAN_of_the_cell's_82_O_other_than_a_hydroxyl's": {"mean_change_from_the_perfect_film_of_the_19_within_4_Å_eV": 0.13, "greatest_eV": {"here": 0.69, "at_the_same_sites_in_the_perfect_film": 0.64}, "number_over_+0.8_eV": {"here": 0, "at_the_same_sites_in_the_perfect_film": 0}}, "rough_addition_to_the_shifts_beside_the_defect_if_it_were_alone,_with_no_background_or_free_carriers,_as_a_point_charge_in_the_film's_calculated_static_permittivity_eV": 0.39, "mean_seconds_for_one_hole_on_16_vCPUs,_with_the_last_two_starting_from_r²SCAN's_orbitals": {"the start in PBEsol": 184, "r²SCAN": 286, "LAK": 318, "HSE06": 1788}, "run_times": ["r²SCAN ground state, with core levels and field gradients, in VASP, 2 runs (156 to 157 atoms): 346 to 585 s each on 16 vCPUs (AMD EPYC, Intel Xeon).", "single points with a core hole in r²SCAN, then LAK, then HSE06, in VASP, 2 runs (157 atoms): 2,465 to 2,689 s each on 16 vCPUs (AMD EPYC).", "LAK ground state, with core levels and field gradients, in VASP (157 atoms): 581 s on 16 vCPUs (Intel Xeon).", "HSE06 ground state, with core levels and field gradients, in VASP (157 atoms): 2,321 s on 16 vCPUs (AMD EPYC)."]}